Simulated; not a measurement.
{"formula": "Sr4Ca3Mg", "space_group": "P4/mmm", "property": "surface energy and work function", "of": {"face": "(1 0 0)", "terminations": ["half a plane of Sr, with Ca3Mg at 2.09 Å beneath it as cut", "half a plane of Sr, with Ca3Mg at 2.10 Å beneath it as cut"]}, "method": {"name": "r²SCAN on a slab", "program": "dft", "known_error": "In our r²SCAN tests, work functions were 0.2 eV too low on average and up to 0.7 (37 faces of 16 crystals), and five elements' mean surface energies within 21% of measurement; compounds' are untested."}, "notes": ["The surface stress is rough: in our test on one face of a metal, it went from 0.8 to 1.9 N/m with the mesh and the thickness.", "The cut leaves half of one plane on each side, and a face that ends in a whole plane can have very different values.", "The cut breaks 13.5 Sr–Ca (4.11 to 4.12 Å), 4.5 Sr–Mg (3.62 Å), 4.5 Sr–Sr (4.19 Å) and 3.4 Ca–Ca (4.19 Å) bonds per nm², for the two new faces together.", "The slab's two sides differ, so its energy and stress are their means, and any pair of numbers is in the order of the terminations.", "The slab is bare and stoichiometric. A learned potential (PET-OMat) chose its cut and starting positions, from which r²SCAN relaxed it, with its middle held. A reconstruction may have been missed, and no other thickness was tried."], "caution": "Some of these results are doubtful; see the notes after them.", "structure": {"cell": {"a": 4.19, "c": 21.239}, "sites": [["Sr", "2g", 0, 0, 0.1338], ["Sr", "2g", 0, 0, 0.4023], ["Ca", "1c", 0.5, 0.5, 0], ["Ca", "2h", 0.5, 0.5, 0.2677], ["Mg", "1d", 0.5, 0.5, 0.5]], "relaxed_in": "r²SCAN", "starting_structure": "a calculated one from the Alexandria database", "slab": {"atoms": 24, "thickness_A": 12.6, "surface_cell": {"a": 4.19, "b": 21.24, "gamma": 90.0}}}, "values": {"mean_surface_energy_J_per_m2": 0.53, "work_function_eV": [2.72, 2.72], "mean_tensile_surface_stress_averaged_over_directions_N_per_m": 0.2, "outer_atoms_move_out_from_slab_middle_A": [{"Sr": -0.03}, {"Sr": -0.04}]}, "ground_state": {"method": "r²SCAN", "program": "dft", "energy_above_hull_meV_per_atom": 38, "magnetic_order": "none"}, "notes_on_the_results": {"notes": ["Another cut of this face gives 0.52 J/m², as the mean of its two sides.", "Another cut of this face, which the learned potential puts about as low or lower, wasn't calculated to the end or failed a check."]}, "run_times": {"this_property": ["The learned potential PET-OMat, first guess at the structure, which DFT may not use (8 atoms): 14 s on 4 vCPUs (AMD EPYC).", "The learned potential PET-OMat, screening and relaxations of candidate slabs, 3 runs (at most 112 atoms): from 32 s (1 face) to 3.9 min (15 faces) on 16 vCPUs, summing to 5.5 min.", "r²SCAN relaxation in a fixed cell, 9 runs (cell with vacuum): from 16 s (8 atoms, 81 k-points, 3 steps) to 3.1 min (24 atoms, 18 k-points, 6 steps) on 16 vCPUs (Intel Xeon), summing to 18 min.", "r²SCAN single point, 2 runs (8 atoms, 169 k-points, cell with vacuum): 33 to 34 s each on 4 vCPUs (Intel Xeon).", "r²SCAN single point, 11 runs: from 12 s (8 atoms, 676 k-points) to 3.3 min (48 atoms, 26 k-points, cell with vacuum) on 16 vCPUs, summing to 12 min.", "Together these used 9.7 vCPU-hours.", "These runs were for 9 cuts of its faces together."]}}